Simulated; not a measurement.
{"formula": "C12H17ClN3O6", "space_group": "Fdd2", "property": "relaxed structure and formation energy", "method": {"name": "r²SCAN+rVV10", "program": "dft", "known_error": "On molecular and organic crystals with hydrogen in our tests, none with a Hubbard U, it put 14 formation energies 0.1 eV per atom below their measured enthalpies, and made volumes 5% too small, on average. Its competing phases and elements may have used any of our builds. Put on one zero, their energies agreed within 0.13 meV per atom in nine of ten, but about one magnetic run in fifty ended in another state."}, "notes": ["The hull is built from a list of measured and predicted phases of these elements, in the same method. Most of those were relaxed by a learned potential and then loosely by DFT, which in a few left the potential's cell as it was.", "The formation energy leaves out zero-point energy, which matters with so much hydrogen, and in our tests those of compounds rich in N–H bonds lay 0.06 to 0.19 eV per atom below their measured enthalpies.", "The cohesive energy is relative to free atoms, and not to free molecules.", "An organic compound can lie far above the hull and still keep, since its bonds change only over high barriers.", "The groups are judged by their atoms' distances, and leave out bonds to metals.", "A label such as C1 counts that element's sites, in the structure's order.", "The formation energy is relative to graphite, H₂ molecules, O₂ molecules, N₂ molecules and Cl₂ molecules.", "Our list of phases has no other structure of this formula, so none was compared.", "r²SCAN+rVV10 can choose the wrong magnetic order, or give one to a crystal that really has none."], "caution": "Some of these results are doubtful; see the notes after them.", "values": {"formation_energy_eV_per_atom": -0.127, "energy_above_hull_meV_per_atom": 508, "cohesive_energy_eV_per_atom": 4.36, "band_gap_eV": 1.14, "gap_is_direct": false, "least_direct_gap_eV": 1.17, "density_g_per_cm3": 1.56, "volume_Å3_per_atom": 9.16, "magnetic_order": "antiferromagnetic", "kind_of_order_is_decided_in_this_method": false, "net_moment_μB_per_formula_unit": 0.0, "covalent_groups_of_non_metals_per_formula_unit": {"C12H17N3O2": 1, "ClO4": 1}, "dimensions_of_bonding": 0, "is_polar": true, "nearest_neighbours_Å": {"H–N": 1.02, "C–H": 1.08, "O–N": 1.26, "C–N": 1.34, "C–C": 1.37, "O–Cl": 1.44}, "neighbours": {"C1": "2 N at 1.36 Å and 1 C at 1.44 Å", "C2": "3 C (2 at 1.40 and 1 at 1.44 Å)", "C3 and C7": "3 H at 1.09 Å and 1 C at 1.51 to 1.53 Å", "C4": "1 N at 1.51 Å and 3 C (1 at 1.51, 1 at 1.53 and 1 at 1.55 Å)", "C5": "1 H at 1.08 Å, 1 N at 1.34 Å and 1 C at 1.37 Å (N–C–C 120°)", "C6": "1 H at 1.08 Å and 2 C at 1.37 and 1.40 Å (C–C–C 119°)", "H1": "1 N at 1.02 Å, facing 2 O at 2.02 Å (N–H···O 144°)", "H2, H3, H4, H5, H6, H7, H8 and H9": "1 C at 1.08 to 1.09 Å", "O1 and O3": "1 Cl at 1.44 to 1.46 Å", "O2": "1 N at 1.26 Å", "N1": "1 H at 1.02 Å and 2 C at 1.34 Å (C–N–C 123°)", "N2": "1 O at 1.26 Å and 2 C at 1.36 and 1.51 Å", "Cl": "4 O (2 at 1.44 and 2 at 1.46 Å)"}, "lowest_mixture_of_other_formulas": [{"formula": "C", "share_of_atoms": 0.276}, {"formula": "(NH4)4(CO3)(HCO3)2·H2O", "space_group": "Fmm2", "share_of_atoms": 0.237, "formation_energy_eV_per_atom": -0.915, "structure_is_from": "the Materials Project"}, {"formula": "(NH4)2CO3·H2O", "space_group": "Pnma", "share_of_atoms": 0.218, "formation_energy_eV_per_atom": -0.855, "structure_is_from": "OQMD"}, {"formula": "NH4Cl", "space_group": "P-43m", "share_of_atoms": 0.154, "formation_energy_eV_per_atom": -0.706, "structure_is_from": "the Materials Project"}, {"formula": "H2O", "space_group": "R-3", "share_of_atoms": 0.115, "formation_energy_eV_per_atom": -1.067, "structure_is_from": "the Materials Project"}], "energy_above_that_mixture_meV_per_atom": 508}, "structure": {"cell": {"a": 11.37, "b": 17.118, "c": 14.679}, "sites": [["C", "8a", 0, 0, 0], ["C", "8a", 0, 0, 0.0984], ["C", "16b", 0.0311, 0.4006, 0.2855], ["C", "16b", 0.0503, 0.4696, 0.348], ["C", "16b", 0.0709, 0.45, 0.7406], ["C", "16b", 0.0746, 0.4497, 0.6471], ["C", "16b", 0.0786, 0.2557, 0.0825], ["H", "8a", 0, 0, 0.3538], ["H", "16b", 0.0186, 0.4223, 0.2163], ["H", "16b", 0.0116, 0.2117, 0.0968], ["H", "16b", 0.0446, 0.1345, 0.8047], ["H", "16b", 0.0637, 0.3066, 0.1257], ["H", "16b", 0.0707, 0.2732, 0.0113], ["H", "16b", 0.109, 0.3638, 0.2868], ["H", "16b", 0.1226, 0.4109, 0.7824], ["H", "16b", 0.1335, 0.4102, 0.6126], ["O", "16b", 0.0264, 0.4334, 0.9653], ["O", "16b", 0.0901, 0.3792, 0.4714], ["O", "16b", 0.1006, 0.0181, 0.5803], ["N", "8a", 0, 0, 0.2842], ["N", "16b", 0.0475, 0.4438, 0.4461], ["Cl", "8a", 0, 0, 0.5241]], "relaxed_in": "r²SCAN+rVV10", "before_relaxation": {"source": "a measured one from the Crystallography Open Database", "space_group": "Fdd2", "cell": {"a": 11.854, "b": 17.485, "c": 14.921}, "sites": [["C", "8a", 0, 0, 0], ["C", "8a", 0, 0, 0.0975], ["C", "16b", 0.0301, 0.4015, 0.2898], ["C", "16b", 0.0488, 0.4701, 0.3502], ["C", "16b", 0.0698, 0.4536, 0.7371], ["C", "16b", 0.073, 0.4526, 0.6451], ["C", "16b", 0.0852, 0.2546, 0.0833], ["H", "8a", 0, 0, 0.3369], ["H", "16b", 0.0213, 0.4184, 0.229], ["H", "16b", 0.0294, 0.2148, 0.0842], ["H", "16b", 0.0366, 0.1253, 0.8084], ["H", "16b", 0.0685, 0.2914, 0.1292], ["H", "16b", 0.0846, 0.2793, 0.0258], ["H", "16b", 0.0939, 0.3678, 0.2937], ["H", "16b", 0.1169, 0.4215, 0.7697], ["H", "16b", 0.1232, 0.4207, 0.615], ["O", "16b", 0.0281, 0.4372, 0.9624], ["O", "16b", 0.093, 0.3835, 0.4722], ["O", "16b", 0.0935, 0.0203, 0.5725], ["N", "8a", 0, 0, 0.2793], ["N", "16b", 0.0472, 0.446, 0.4465], ["Cl", "8a", 0, 0, 0.5184]]}}, "measured": ["Measured at an unlisted temperature: a = 11.854 Å, b = 17.485 Å and c = 14.921 Å (Gao et al., Acta Crystallographica E, 2009; COD 2221864). The relaxed volume is 7.6% smaller. In the measured cell, the relaxed fractional coordinates put every atom but H within 0.14 Å of its measured place, and every H within 0.31 Å. A measured place of H is often rough, above all where it was found with X-rays, which hardly see H and put it too near the atom that it is bonded to. One Cl atom's 4 nearest O in the measured crystal lie at a mean of 1.42 Å, and in the relaxed one the same atoms lie at a mean of 1.45 Å. Either the calculation or the measurement may be at fault, since published coordinates are often much less sure than the cell."], "notes_on_the_results": {"notes": ["DFT reaches this structure both by itself and after a learned potential has taken the relaxation's first steps. No distortion of lower symmetry was looked for, except any that an order of spins or orbitals brings, so the crystal may be unstable against one.", "Its volume ends 8% smaller than in the measured structure from which it began. The calculation leaves out thermal and zero-point expansion.", "The strongest bonds, judged by their lengths, form separate C₁₂H₁₇O₂N₃ and ClO₄ groups, and the shortest contact between those is H–O at 2.02 Å. Between atoms other than H it is O–N at 2.91 Å.", "The magnetic order is undecided, since the lowest states are too close to rank with confidence.", "The band gap is indirect, from Γ to the zone-boundary point k = (1, 0, 0). The least direct gap lies at the zone-boundary point k = (0, 0, 1). Here k is in the reciprocal axes of the conventional cell.", "Where a spin is spread over several atoms, as here, the gap in r²SCAN+rVV10 was typically about half of HSE06's in our tests."]}, "run_times": {"relaxation_and_ground_state": ["The learned potential PET-MAD, first guess at the structure, which DFT may not use (78 atoms): 56 s on 4 vCPUs (AMD EPYC).", "r²SCAN+rVV10 single point, 12 runs: from 9 s (78 atoms, 16 k-points, light settings) to 60 s (156 atoms, 8 k-points, spin-polarised, light settings) on 16 vCPUs, summing to 5.0 min.", "r²SCAN+rVV10 relaxation, 4 runs (78 atoms, spin-polarised): from 42 s (2×2×2 k-mesh, 10 steps) to 2.2 min (3×3×3 k-mesh, 12 steps) on 16 vCPUs, summing to 4.9 min.", "r²SCAN+rVV10 single point with band energies, 3 runs (78 atoms, 4×4×4 k-mesh, spin-polarised): from 54 s (bands at 11 k-points) to 1.9 min (bands at 54 k-points) on 16 vCPUs (AMD EPYC), summing to 4.6 min.", "Together these used 3.9 vCPU-hours."]}}